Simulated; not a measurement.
{"material": "amorphous Ga₀.₉Sr₀.₁O₁.₄₅ on 4H-SiC", "family": "amorphous insulators on GaN and silicon carbide", "design": {"channel": "4H-SiC", "host": "Ga", "guest": "Sr", "share": 0.1, "nitrogen": 0}, "what": "one cell of amorphous Ga₀.₉Sr₀.₁O₁.₄₅", "formula": "Ga44Sr5O71", "method": "Quenched from the melt with the learned potential PET-MAD, which also gave the vibrations, and relaxed with its cell in r²SCAN (our DFT code). The gap with vibrations is from one snapshot, so its difference from the gap at rest is noisy. A gap is at Γ. It passes over one filled level for every 20 anions, and up to as many empty ones that are spread over fewer than ten atoms. The optical permittivity is from r²SCAN in VASP.", "check_against_measurements": {"summary": "Barriers for holes were compared with 18 photoemission values from three groups, mostly of simple oxides on GaN. A change of insulator within one group's values was 0.63 eV off, against 1.03 eV for predicting no change, but among the metal oxides alone it was hardly better than predicting no change. Barriers for electrons failed the same check (1.6 eV off, no better than no change), and oxynitrides, the interface's own dipole and the other properties are unchecked.", "properties": {"barrier for holes": {"bar": "missed, with an error in a change of 0.63 eV, where 0.5 was allowed and predicting no change gives 1.03", "least_change_taken_as_resolved": "0.65 eV"}}, "failed": {"barrier for electrons": "an error in a change of 1.63 eV, against a bar of 0.50 and 1.60 for predicting no change"}}, "known_limit": "Against 12 measured cases on GaN and SiC, ten of this method's conduction edges were within about 0.8 eV, as often high as low. MgO's was about 3 eV too low, and that of an oxide of Al and Ti 1.5 eV too high. So a change in the barrier for electrons between insulators was no better than predicting none.", "caveats": ["By our own rule, a cell is partly crystallised if its cations' strongest Bragg peak is over half a perfect crystal's. Glassy ones have 0.15 to 0.4 of it, and some lie between.", "The hybrid's gaps of these glasses can miss those of real films by about 2 eV either way. Silica's is 9.9 eV against a measured 8.9 (Afanas'ev and Stesmans, 2000), and MgO's barriers on GaN are 2.3 eV for holes and 0.1 for electrons, against a measured 1.2 and 2.8 (Supardan and colleagues, 2019)."], "quench_ps": 14.7, "partly_crystallised": false, "density_g_cm3": 4.806, "optical_permittivity_zz": 3.308, "gap_ev": {"r2scan": 2.677, "hse06": 3.826, "dielectric_dependent_pbe0": 5.085, "dielectric_dependent_pbe0_with_vibrations": 4.687}, "cations": {"Ga": {"anions_around": 4.318, "median_bond_angstrom": 1.88}, "Sr": {"anions_around": 6.8, "median_bond_angstrom": 2.601}}, "largest_force_left_ev_angstrom": 0.052, "structure_from_learned_potential": {"lattice_angstrom": [[11.716, 0.0, 0.0], [0.0, 11.716, 0.0], [0.0, 0.0, 11.716]], "sites_fractional": [["O", 0.4653, 0.0408, 0.406], ["O", 0.0243, 0.8752, 0.6733], ["Sr", 0.7003, 0.7355, 0.9195], ["O", 0.6672, 0.2973, 0.278], ["O", 0.1153, 0.8818, 0.2451], ["Ga", 0.7092, 0.4446, 0.2992], ["Ga", 0.1871, 0.0175, 0.1767], ["O", 0.8548, 0.6268, 0.0518], ["O", 0.0875, 0.7632, 0.0067], ["Sr", 0.5101, 0.3259, 0.1435], ["O", 0.3456, 0.9659, 0.2246], ["O", 0.4899, 0.9147, 0.9068], ["Ga", 0.4723, 0.3369, 0.4222], ["O", 0.7183, 0.6828, 0.2607], ["Ga", 0.7078, 0.9559, 0.1996], ["O", 0.3734, 0.9818, 0.6889], ["Ga", 0.7751, 0.4832, 0.0289], ["O", 0.9035, 0.2507, 0.343], ["O", 0.2892, 0.4069, 0.1247], ["Ga", 0.8619, 0.5619, 0.5371], ["Ga", 0.5785, 0.0288, 0.9593], ["Ga", 0.002, 0.6475, 0.9474], ["Ga", 0.8156, 0.0178, 0.0047], ["Ga", 0.73, 0.4611, 0.7476], ["Ga", 0.1002, 0.5763, 0.4853], ["O", 0.8183, 0.8931, 0.2958], ["O", 0.7169, 0.0747, 0.8831], ["O", 0.1045, 0.2624, 0.0188], ["Ga", 0.1274, 0.7239, 0.2572], ["O", 0.231, 0.1516, 0.6371], ["Sr", 0.2129, 0.9518, 0.5508], ["O", 0.7581, 0.0995, 0.1569], ["O", 0.4569, 0.7037, 0.2877], ["Ga", 0.8378, 0.0077, 0.494], ["O", 0.6172, 0.7128, 0.4749], ["Ga", 0.5979, 0.5577, 0.4889], ["Sr", 0.941, 0.2617, 0.6706], ["O", 0.0557, 0.1231, 0.8044], ["O", 0.9771, 0.4939, 0.4394], ["O", 0.3495, 0.8337, 0.4433], ["Ga", 0.3143, 0.4805, 0.5957], ["Ga", 0.2188, 0.2398, 0.5132], ["Ga", 0.3524, 0.117, 0.3054], ["Ga", 0.1898, 0.2916, 0.1545], ["O", 0.6522, 0.4947, 0.1498], ["Ga", 0.7744, 0.1901, 0.2853], ["O", 0.9192, 0.9525, 0.8943], ["O", 0.5946, 0.8888, 0.2844], ["O", 0.709, 0.5176, 0.8895], ["O", 0.0643, 0.2521, 0.5015], ["Ga", 0.9337, 0.7479, 0.6952], ["O", 0.5237, 0.6507, 0.8458], ["Ga", 0.5971, 0.2385, 0.6719], ["Ga", 0.1507, 0.1412, 0.928], ["Ga", 0.0299, 0.9025, 0.0016], ["O", 0.8658, 0.361, 0.0104], ["O", 0.8605, 0.0556, 0.6545], ["O", 0.0119, 0.6384, 0.6025], ["O", 0.4638, 0.2333, 0.7524], ["O", 0.4194, 0.256, 0.3059], ["Ga", 0.4324, 0.8633, 0.7691], ["Ga", 0.5737, 0.6366, 0.2015], ["O", 0.8988, 0.6918, 0.8357], ["Ga", 0.4424, 0.8929, 0.3324], ["O", 0.8585, 0.4737, 0.2377], ["O", 0.3048, 0.7864, 0.8182], ["O", 0.1091, 0.6155, 0.8146], ["O", 0.5217, 0.6654, 0.0603], ["O", 0.2347, 0.6647, 0.167], ["O", 0.7328, 0.1012, 0.414], ["Ga", 0.2607, 0.6399, 0.8224], ["O", 0.0362, 0.3832, 0.807], ["O", 0.3539, 0.541, 0.7334], ["O", 0.722, 0.8606, 0.7471], ["Ga", 0.0401, 0.5122, 0.718], ["Ga", 0.4911, 0.6222, 0.6993], ["O", 0.7239, 0.8989, 0.5054], ["O", 0.4144, 0.5848, 0.524], ["Ga", 0.9799, 0.998, 0.7551], ["O", 0.9197, 0.9438, 0.1058], ["O", 0.4792, 0.3986, 0.9509], ["O", 0.2988, 0.1738, 0.8809], ["O", 0.6199, 0.081, 0.6409], ["O", 0.1555, 0.0024, 0.0153], ["Ga", 0.7023, 0.8014, 0.3724], ["Ga", 0.0492, 0.1699, 0.3651], ["O", 0.9802, 0.6926, 0.2894], ["Ga", 0.6716, 0.7898, 0.6127], ["Ga", 0.7261, 0.0136, 0.7361], ["Ga", 0.4357, 0.257, 0.9074], ["Ga", 0.22, 0.5372, 0.0792], ["O", 0.8746, 0.4754, 0.6712], ["O", 0.6817, 0.9271, 0.0452], ["O", 0.5429, 0.4689, 0.3677], ["Ga", 0.4738, 0.5537, 0.9539], ["Ga", 0.011, 0.3792, 0.962], ["O", 0.0697, 0.517, 0.0249], ["O", 0.1984, 0.6556, 0.3976], ["Ga", 0.8653, 0.6336, 0.2091], ["O", 0.7231, 0.3069, 0.7206], ["O", 0.3372, 0.3504, 0.5127], ["O", 0.5168, 0.1632, 0.005], ["O", 0.3152, 0.591, 0.9629], ["O", 0.8079, 0.7003, 0.6031], ["Ga", 0.3603, 0.6823, 0.4104], ["Ga", 0.9682, 0.9507, 0.2653], ["O", 0.7443, 0.5045, 0.4466], ["O", 0.5155, 0.7762, 0.663], ["O", 0.9754, 0.0154, 0.423], ["Ga", 0.3444, 0.1251, 0.7338], ["O", 0.2236, 0.1219, 0.4019], ["O", 0.1039, 0.3275, 0.2801], ["Ga", 0.5895, 0.0951, 0.4805], ["Ga", 0.9679, 0.3934, 0.3176], ["Sr", 0.3458, 0.7992, 0.0384], ["O", 0.1588, 0.48, 0.5986], ["O", 0.6077, 0.5241, 0.6474], ["O", 0.0504, 0.0888, 0.2289], ["O", 0.2681, 0.1567, 0.1667], ["O", 0.5607, 0.2507, 0.5177]]}, "structure_after_r2scan": {"lattice_angstrom": [[11.404, 0.032, 0.103], [0.032, 11.897, -0.114], [0.103, -0.114, 11.824]], "sites_fractional": [["O", 0.4624, 0.0453, 0.4084], ["O", 0.0234, 0.873, 0.6723], ["Sr", 0.698, 0.7447, 0.919], ["O", 0.6643, 0.2983, 0.2857], ["O", 0.1192, 0.8783, 0.2397], ["Ga", 0.7101, 0.4439, 0.3005], ["Ga", 0.1902, 0.0168, 0.1729], ["O", 0.8546, 0.623, 0.0515], ["O", 0.0895, 0.7603, 0.0066], ["Sr", 0.5113, 0.3256, 0.1398], ["O", 0.3481, 0.9704, 0.2255], ["O", 0.4873, 0.9157, 0.9055], ["Ga", 0.4826, 0.3341, 0.4172], ["O", 0.7207, 0.6801, 0.2605], ["Ga", 0.7088, 0.955, 0.2009], ["O", 0.3597, 0.9826, 0.6945], ["Ga", 0.7697, 0.4854, 0.0246], ["O", 0.9042, 0.2503, 0.3424], ["O", 0.2914, 0.4017, 0.1188], ["Ga", 0.8613, 0.5613, 0.5408], ["Ga", 0.5722, 0.0301, 0.9614], ["Ga", 0.0013, 0.6458, 0.9482], ["Ga", 0.8136, 0.017, 0.0057], ["Ga", 0.7245, 0.4644, 0.7477], ["Ga", 0.1039, 0.5777, 0.4868], ["O", 0.8203, 0.8918, 0.2945], ["O", 0.7154, 0.0739, 0.8856], ["O", 0.0986, 0.2604, 0.0211], ["Ga", 0.1306, 0.7224, 0.2567], ["O", 0.2275, 0.1576, 0.6337], ["Sr", 0.2056, 0.9597, 0.5444], ["O", 0.7533, 0.099, 0.1631], ["O", 0.4571, 0.6973, 0.2838], ["Ga", 0.8417, 0.0059, 0.498], ["O", 0.6179, 0.7139, 0.4741], ["Ga", 0.595, 0.5614, 0.4885], ["Sr", 0.9422, 0.258, 0.6767], ["O", 0.0542, 0.1179, 0.8082], ["O", 0.9798, 0.4958, 0.4399], ["O", 0.3477, 0.8356, 0.441], ["Ga", 0.32, 0.4813, 0.5929], ["Ga", 0.2189, 0.2469, 0.5139], ["Ga", 0.3521, 0.1213, 0.3023], ["Ga", 0.1898, 0.2896, 0.1521], ["O", 0.6531, 0.4907, 0.1513], ["Ga", 0.7715, 0.1886, 0.2908], ["O", 0.9188, 0.9479, 0.8958], ["O", 0.5945, 0.8868, 0.2868], ["O", 0.6956, 0.5208, 0.8908], ["O", 0.06, 0.2567, 0.5016], ["Ga", 0.9334, 0.7464, 0.6985], ["O", 0.5202, 0.6596, 0.8445], ["Ga", 0.5953, 0.2418, 0.6701], ["Ga", 0.1468, 0.1374, 0.9325], ["Ga", 0.0305, 0.898, 0.0013], ["O", 0.8608, 0.3647, 0.998], ["O", 0.8615, 0.055, 0.6569], ["O", 0.014, 0.6381, 0.6054], ["O", 0.4581, 0.2363, 0.7504], ["O", 0.4221, 0.256, 0.3033], ["Ga", 0.4226, 0.8665, 0.7708], ["Ga", 0.5763, 0.6333, 0.1985], ["O", 0.8974, 0.6972, 0.8398], ["Ga", 0.4404, 0.9007, 0.3351], ["O", 0.8637, 0.4698, 0.2386], ["O", 0.2991, 0.7831, 0.8231], ["O", 0.1073, 0.6093, 0.8166], ["O", 0.533, 0.6614, 0.0563], ["O", 0.2377, 0.6585, 0.1646], ["O", 0.7363, 0.0981, 0.4172], ["Ga", 0.2619, 0.6367, 0.8262], ["O", 0.0427, 0.3813, 0.8053], ["O", 0.3552, 0.543, 0.7298], ["O", 0.7189, 0.8653, 0.7453], ["Ga", 0.0421, 0.508, 0.7169], ["Ga", 0.4905, 0.63, 0.6991], ["O", 0.7284, 0.8961, 0.5049], ["O", 0.4152, 0.5902, 0.5225], ["Ga", 0.9791, 0.9937, 0.7576], ["O", 0.918, 0.9449, 0.1059], ["O", 0.4853, 0.3977, 0.9478], ["O", 0.295, 0.1755, 0.8815], ["O", 0.6167, 0.0844, 0.6427], ["O", 0.1561, 0.0005, 0.0147], ["Ga", 0.7041, 0.7997, 0.371], ["Ga", 0.0522, 0.1706, 0.3657], ["O", 0.9803, 0.6911, 0.2887], ["Ga", 0.6706, 0.7927, 0.6116], ["Ga", 0.7217, 0.0156, 0.7375], ["Ga", 0.434, 0.2598, 0.9054], ["Ga", 0.2247, 0.5325, 0.076], ["O", 0.8752, 0.4764, 0.6737], ["O", 0.6758, 0.9308, 0.0476], ["O", 0.5429, 0.4698, 0.3681], ["Ga", 0.4892, 0.5513, 0.9464], ["Ga", 0.0137, 0.3798, 0.9589], ["O", 0.0709, 0.5149, 0.0237], ["O", 0.1999, 0.6573, 0.3968], ["Ga", 0.8691, 0.6259, 0.2079], ["O", 0.7202, 0.3116, 0.723], ["O", 0.3434, 0.3515, 0.511], ["O", 0.5117, 0.1657, 0.0025], ["O", 0.3217, 0.5858, 0.9607], ["O", 0.8039, 0.6967, 0.6109], ["Ga", 0.3636, 0.6853, 0.409], ["Ga", 0.971, 0.9495, 0.2659], ["O", 0.7451, 0.505, 0.448], ["O", 0.5099, 0.7809, 0.6621], ["O", 0.9828, 0.0129, 0.4257], ["Ga", 0.3369, 0.128, 0.7336], ["O", 0.222, 0.1284, 0.4015], ["O", 0.1096, 0.3243, 0.2829], ["Ga", 0.589, 0.095, 0.4841], ["Ga", 0.9707, 0.3912, 0.3234], ["Sr", 0.3498, 0.7903, 0.0367], ["O", 0.1604, 0.4784, 0.5955], ["O", 0.6066, 0.5276, 0.6467], ["O", 0.0507, 0.0856, 0.2309], ["O", 0.2696, 0.1563, 0.1636], ["O", 0.5657, 0.2505, 0.5169]]}, "run_times": ["r²SCAN and HSE06 on the channel's crystal in our DFT code (8 atoms): 8 s on 16 vCPUs (Intel Xeon).", "melt, quench and vibrations of the glass with PET-MAD, 6 runs (120 atoms): 3,302 to 3,759 s each on 4 vCPUs (AMD EPYC).", "r²SCAN relaxation of the glass in our DFT code, 6 runs (120 atoms): 122 to 417 s each on 16 vCPUs (AMD EPYC, Intel Xeon).", "levels of the glass in our DFT code, once with HSE06 and twice with dielectric-dependent PBE0, 6 runs (120 atoms): 398 to 7,417 s each on 16 vCPUs (AMD EPYC, Intel Xeon).", "melt and quench of the insulator on the channel with PET-MAD, 10 runs (295 atoms): 1,034 to 2,156 s each on 16 vCPUs (AMD EPYC, Intel Xeon).", "r²SCAN relaxation of the stack in our DFT code, 10 runs (391 atoms): 227 to 566 s each on 16 vCPUs (AMD EPYC, Intel Xeon)."]}